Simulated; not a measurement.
{"formula": "Ho2Fe2Si2C", "space_group": "C2/m", "property": "altermagnetism and spin splitting", "method": {"name": "r²SCAN", "program": "our DFT code", "known_error": "Its classing of a given order agreed with a second analysis for all 137 antiferromagnets in our tests, so it is as sure as the calculated order and structure."}, "notes": ["In the calculated order, spins are opposed in half of the Fe–Fe pairs at 2.90 Å and in all at 3.58 Å. The real crystal's pattern can be another.", "The class leaves out the moments of the 4f electrons that are held in the core, and so holds only while those have no order of their own.", "The remaining notes are on the crystal's structure and ground state.", "Ho is calculated as trivalent, with its 4f electrons held in the core, so their moment and levels are left out. Its PAW file is pslibrary's, regenerated with an added f projector that was set by agreement with VASP.", "r²SCAN can give a metal moments that are too large, or that the real one lacks, and can choose the wrong order."], "caution": "The crystal's structure or ground state is in some doubt; see the notes after the results.", "structure": {"cell": {"a": 10.629, "b": 3.913, "c": 6.749, "beta": 130.01}, "sites": [["Ho", "4i", 0.4415, 0, 0.7079], ["Fe", "4i", 0.2015, 0, 0.0987], ["Si", "4i", 0.158, 0, 0.7114], ["C", "2a", 0, 0, 0]], "relaxed_in": "r²SCAN", "starting_structure": "a calculated one from the Open Quantum Materials Database"}, "values": {"is_altermagnet_without_4f_moments": false, "largest_spin_moment_within_a_sphere_without_4f_moments_μB": 1.4}, "ground_state": {"method": "r²SCAN", "program": "our DFT code", "energy_above_hull_meV_per_atom": 0, "magnetic_order_without_4f_moments": "antiferromagnetic"}, "notes_on_the_results": {"notes": ["It isn't an altermagnet, since a translation takes one spin's atoms to the other's, which makes the two spins' bands the same at every k-point. None of the orders that were searched is one.", "The remaining notes are on the crystal's structure and ground state.", "In its magnetic order, a distortion shifts atoms by up to 0.01 Å, which is averaged out in the structure that is given."]}}